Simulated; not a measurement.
{"formula": "Cs2CoSe2", "space_group": "Ibam", "property": "Bader charges", "method": {"name": "r²SCAN+rVV10, with Bader's analysis of the density", "program": "our DFT code", "known_error": "In our tests on over 100 crystals, our DFT code's and VASP's mean charges of an element differed by 0.01 e in the median, and by about 0.3 e at most, in perchlorates, where our DFT code's match a calculation with all the electrons."}, "notes": ["A Bader charge is not an oxidation state: in a salt it's usually smaller, and in an alloy it also counts how the atoms share the space.", "Our own script averages the atoms' charges, and gives any maximum of the density on a bond between two like atoms of a non-metal or metalloid to those atoms.", "The remaining notes are on the crystal's structure and ground state.", "Without a U, the gap in r²SCAN+rVV10 of a compound with moments on an open d shell can be several times too narrow.", "r²SCAN+rVV10 can choose the wrong magnetic order, or give one to a crystal that really has none."], "structure": {"cell": {"a": 7.385, "b": 14.222, "c": 6.523}, "sites": [["Cs", "8j", 0.1642, 0.3513, 0], ["Co", "4a", 0, 0, 0.25], ["Se", "8j", 0.1698, 0.0936, 0]], "relaxed_in": "r²SCAN+rVV10", "starting_structure": "a calculated one from the Materials Project"}, "values": {"mean_charges_e": {"Cs": 0.76, "Co": 0.73, "Se": -1.13}, "mean_basin_volumes_Å3": {"Cs": 39.5, "Co": 13.7, "Se": 39.1}}, "ground_state": {"method": "r²SCAN+rVV10", "program": "our DFT code", "energy_above_hull_meV_per_atom": 0, "magnetic_order": "antiferromagnetic"}, "run_times": {"this_property": ["Our DFT code, r²SCAN+rVV10 single point with Bader charges (20 atoms, 60 k-points, spin-polarised): 41 s on 16 vCPUs (AMD EPYC)."]}}